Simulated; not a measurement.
{"material": "amorphous La₅₉Hf₂₉Al₁₂ oxide", "nominal_atomic_percent": {"Al": 4.54, "Hf": 10.96, "La": 22.31, "O": 62.19}, "how_its_cells_were_made": "The learned potential PET-MAD-S 1.6 cooled 6 melts of about 100 atoms (starting temperature 4200 to 4500 K) at 92 to 290 K/ps, with its pressure corrected to DFT's, to 45% of their starting temperature, and then to 300 K in a few ps. VASP, in r²SCAN+rVV10 without spin, then relaxed each glass's atoms and volume at 0 K. Springs kept the hot anions from pairing. So fast a quench leaves more disorder than a real glass has, and the composition may really crystallise or unmix.", "cells": 6, "density": {"method": "The volume that VASP's r²SCAN+rVV10 gave after the learned potential's quench.", "known_error": "It was 4% from the measured density (root mean square) in 45 oxide glasses and dense films.", "g_per_cm3": 6.83}, "thermal_conductivity": {"method": "Calculated by the harmonic theory of Allen and Feldman, in r²SCAN+rVV10 without spin, by our plane-wave PAW DFT code. That relaxed each cell's atoms again at its volume, to 0.003 eV/Å, and found its force constants by perturbation theory, at 500 eV and Γ. They were interpolated to 4×4×4 wavevectors, with the long-ranged forces of the Born charges. A mode's diffusivity sums its couplings to the others by the heat flux, and we gave that sum's delta function a Gaussian's standard deviation of 0.89 to 0.97 meV, which is four spacings of the lower half of the modes. The modes have Bose–Einstein statistics, and the structure is frozen at every temperature. Anharmonicity, the long free paths of sound waves, any electrons' heat and a film's interfaces are left out.", "known_error": "It usually reads low, and it failed its check on films. For about 55 bulk oxide glasses at room temperature, it gave a median 0.8 of the measured value, and 0.65 to 1.1 for eight in ten. About a quarter of those were measured as diffusivities, which we multiplied by our own heat capacities. For 19 oxide and nitride films the median was 0.8 too, but that range was 0.5 to 1.6, and it predicted the changes between one laboratory's films no better than assuming none. In–Zn and In–Ga–Zn oxides read 0.45 to 0.75, and no oxide of Hf or Zr could be checked. Other temperatures are nearly unchecked, and the cold values can be much lower still, as Si₃N₄'s was at 100 K.", "numerical_tests": "In tests on three to fourteen oxide cells each, other k-points, a higher cutoff or HSE06 moved the value at 300 K by under 2%. Twice the atoms moved Al₂O₃'s by 2%, and SiO₂'s by −1 ± 8%. VASP's force constants, with our own sum, agreed within 3% in two cells.", "cautions": ["Some of these results are doubtful; see the notes after them."], "at_300_k_w_per_m_k": 0.739, "its_standard_error_over_the_cells": 0.02, "by_cell_at_300_k_w_per_m_k": {"1": 0.708, "2": 0.76, "3": 0.743, "4": 0.767, "5": 0.779, "6": 0.68}, "thermal_diffusivity_at_300_k_mm2_per_s": 0.334, "by_temperature_w_per_m_k": {"100 K": 0.4, "150 K": 0.537, "200 K": 0.632, "250 K": 0.696, "300 K": 0.739, "400 K": 0.791, "500 K": 0.819, "600 K": 0.836}, "notes_on_the_results": {"cautions": ["In cell 2, some interpolated modes away from Γ are imaginary, and are left out."]}}, "minimum_thermal_conductivity": {"method": "Cahill and Pohl's formula, for comparison, with the speeds of sound from Voigt's averages of VASP's r²SCAN+rVV10 elastic constants. For those a learned potential proposed how the ions follow a strain.", "known_error": "For about 75 oxides and nitrides, the value at 300 K was a median 1.0 times the measured one, and 0.7 to 1.6 for eight in ten. Such cells' Young's moduli average about a fifth under the measured ones, so the speeds are probably a tenth low.", "longitudinal_and_transverse_speeds_km_per_s": [4.61, 2.37], "at_300_k_w_per_m_k": 0.78, "at_high_temperature_w_per_m_k": 0.85}, "thermodynamics": {"method": "Our harmonic sums over the same r²SCAN+rVV10 modes of our DFT code, at constant volume.", "known_error": "They weren't checked against measurements. They leave out anharmonicity, expansion, the glass transition and the configurational entropy.", "heat_capacity_j_per_g_k": {"100 K": 0.154, "150 K": 0.219, "200 K": 0.267, "250 K": 0.3, "300 K": 0.324, "400 K": 0.353, "500 K": 0.369, "600 K": 0.379}, "vibrational_entropy_at_300_k_j_per_k_and_mole_of_atoms": 23.3, "zero_point_energy_mev_per_atom": 58.8}, "vibrations": {"method": "Our sums over the same harmonic r²SCAN+rVV10 modes and Allen–Feldman diffusivities of our DFT code, with the cells pooled. A participation ratio is 1 where all atoms share a mode's energy equally.", "known_error": "They weren't checked against measurements. In four cells of various glasses, VASP's wavenumbers agreed within about 5 cm⁻¹ (root mean square). So small a cell describes the lowest band poorly, and overstates a localised mode's participation ratio.", "columns": ["per cent of the modes", "their mean diffusivity in mm²/s", "per cent of the conductivity at 300 K", "their mean participation ratio at Γ", "per cent of the infrared intensity at Γ, by the Born charges of every cell"], "by_wavenumber_per_cm": {"0 to 50": [2.6, 0.724, 7.1, 0.2, 0.2], "50 to 100": [10.7, 0.45, 17.7, 0.25, 1.4], "100 to 150": [11.9, 0.382, 16.5, 0.28, 4.0], "150 to 200": [10.1, 0.299, 10.6, 0.36, 6.7], "200 to 250": [8.9, 0.242, 7.3, 0.39, 12.2], "250 to 300": [8.5, 0.276, 7.6, 0.35, 18.2], "300 to 350": [8.4, 0.321, 8.3, 0.34, 15.9], "350 to 400": [7.3, 0.332, 7.0, 0.33, 10.0], "400 to 450": [6.2, 0.319, 5.3, 0.33, 6.8], "450 to 500": [5.8, 0.317, 4.5, 0.29, 5.9], "500 to 550": [5.2, 0.3, 3.5, 0.28, 5.1], "550 to 600": [4.0, 0.271, 2.3, 0.23, 3.2], "600 to 650": [2.4, 0.248, 1.1, 0.17, 2.7], "650 to 700": [2.8, 0.138, 0.7, 0.14, 2.2], "700 to 750": [2.4, 0.081, 0.3, 0.11, 1.9], "750 to 800": [1.5, 0.08, 0.2, 0.07, 1.9], "800 to 850": [0.9, 0.066, 0.1, 0.04, 1.4], "850 to 900": [0.1, 0.002, 0.0, 0.03, 0.0], "900 to 950": [0.1, 0.01, 0.0, 0.02, 0.1]}}, "dielectric_response": {"method": "Perturbation theory in r²SCAN+rVV10 by our DFT code, on a shifted 2×2×2 mesh, with the ions' part from the harmonic modes at Γ. One soft mode can dominate that part in a cell, so these are medians over every cell.", "known_error": "These weren't themselves checked against measurements. In 356 oxide cells both constants were a median 2% above those of a method in VASP, whose static constant erred by about 25% against measured oxides. That one was 1.6 to 1.8 times too high for five of nine films with much La or Zr, and only 0.4 to 0.6 of the four highest measured constants, those of Nb₂O₅, SrTa₂O₆, LaLuO₃ and a bismuth borate.", "electronic_dielectric_constant": 4.14, "static_dielectric_constant": 21.8, "mean_born_charges_e": {"Al": 2.75, "Hf": 4.73, "La": 4.12, "O": -2.5}}, "notes_on_the_results": {"remarks": ["1 of the 6 melts showed Bragg peaks at first, and ended amorphous only when cooled again, faster."]}, "run_times": ["r²SCAN+rVV10 relaxation, perturbation theory with a field and Allen–Feldman sums in our DFT code, 6 runs (98 to 103 atoms): 602 to 790 s each on 16 vCPUs (AMD EPYC)."]}